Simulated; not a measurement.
{"formula": "Li3SmSb2", "space_group": "P-3m1", "property": "point defect", "of": {"defect": "interstitial Sm"}, "method": {"name": "r²SCAN supercell at one k-point, searched from several starting structures in PBEsol, corrected for its size, and set against HSE06's band edges, with the 4f electrons of Sm held in the core, as many as Sm³⁺ has", "program": "VASP 6.6.1, with our DFT code for the band edges and the permittivity, and pydefect 0.10.1 for the correction", "known_error": "This sort of defect wasn't checked systematically, but donors' levels deeper than 0.1 eV were 0.4 eV from measured ones on average, and anion vacancies' 0.6 eV; any level at which the 4f shell of Sm gains or loses an electron is missing, and so is any charge that needs one; formation energies were 0.5 eV off for Schottky and Frenkel pairs, nearly all in halides, and a like calculation of neutral oxygen vacancies was 0.8 eV off; those tests had no host whose gap r²SCAN closes."}, "notes": ["Charges from +3 to −1 were calculated, in a supercell of 54 atoms whose images lie 10.7 Å apart. There, at one mean-value k-point, away from Γ, VASP relaxed 13 defect structures with PBEsol, and then, with r²SCAN, the best at each charge that the defect held. A relaxation stops, often at its first step in the second functional, once it is predicted to gain under 4 meV more in the first or 8 meV in the second, and that gain is counted. One that runs out of steps may have up to 50 meV left. The size correction (after Kumagai and Oba) uses a static permittivity of 26 to 29 by axis, from our DFT code's perturbation theory with r²SCAN. That functional gives this crystal next to no gap, so the permittivity is a rough one, from a coarse k-mesh that avoids the points of high symmetry, and with the response to a field in HSE06.", "The remaining notes are on the crystal's structure and ground state.", "Sm is calculated as trivalent, with its 4f electrons held in the core, so their moment and levels are left out. Its PAW file is pslibrary's, regenerated with an added f projector that was set by agreement with VASP.", "The ground state's values with spin–orbit coupling are our DFT code's without it, plus the changes that VASP finds in r²SCAN, since our DFT code can't add it with our PAW files that hold 4f electrons in the core."], "caution": "Some of these results are doubtful; see the notes after them.", "structure": {"cell": {"a": 4.567, "c": 7.279}, "sites": [["Li", "1a", 0, 0, 0], ["Li", "2d", "1/3", "2/3", 0.1463], ["Sm", "1b", 0, 0, 0.5], ["Sb", "2d", "1/3", "2/3", 0.7526]], "relaxed_in": "r²SCAN", "starting_structure": "a calculated one from the Materials Project"}, "values": {"stable_charges": [2, 1], "further_charges_may_be_stable": true, "transition_levels": [{"charges": "+2/+1", "above_valence_band_eV": null, "below_conduction_band_eV": null}], "formation_energy_with_fermi_level_at_valence_band_top_eV": {"+3": 1.4, "+2": 1.27, "+1": null}, "formation_energy_with_fermi_level_in_mid_gap_eV": 1.34, "growth_for_these_energies": {"favours_the_defect": "most", "chemical_potentials_from_elements_at_0_K_eV": {"Sm": -0.33}, "in_equilibrium_with": ["solid Li₃Sb from the Materials Project", "solid LiSmSb from OQMD"]}, "opposite_growth": {"chemical_potentials_from_elements_at_0_K_eV": {"Sm": -2.96}, "in_equilibrium_with": ["elemental Sb", "solid Li₂Sb from the Materials Project"], "adds_to_formation_energy_eV": 2.63}, "unpaired_electrons_outside_4f_shells": {"+2": 1}}, "ground_state": {"method": "r²SCAN", "program": "our DFT code", "energy_above_hull_meV_per_atom": 0, "magnetic_order_without_4f_moments": "none"}, "notes_on_the_results": {"notes": ["Aligned by the mean electrostatic potential, HSE06's valence-band top lies 0.13 eV below r²SCAN's, and its conduction-band bottom 0.01 eV below r²SCAN's, whose bands overlap by 0.04 eV with the supercell's settings. Since its bands meet or nearly do, r²SCAN's edges needn't be the same states as HSE06's, so whatever rests on them is rough. Spin–orbit coupling is left out, and may narrow that gap by up to a few tenths of an eV. The 4f electrons of Sm are held in the core, so any band edge, level or trapping that they would bring is left out. Unless it is said below, a deep level stays put while those edges move, so its depth changes by that edge's shift.", "The level (+2/+1) isn't given: a further electron may well be held like the one before it, but this method can't show how deeply. It isn't known whether the defect can turn negative.", "At a charge of +2, with one unpaired electron and 43% of the atoms' spin on three Sm, it has 6 Li at 3.00 to 3.03 Å, 6 Sb at 3.17 to 3.29 Å and 2 Sm at 3.76 Å, and one Li atom has moved 3.8 Å away from it.", "From its element at 0 K, whatever else that would form, it costs 0.33 eV less.", "These further numbers aren't settled. States at a charge of +1 and 0 aren't counted, since some of the charge is in a band. If they are counted, then by r²SCAN's own states, at +3, +2, +1, 0 and −1, (+1/0) lies 0.05 eV inside the conduction band, and (+2/+1) lies 2.72 eV inside the conduction band. A level so far inside a band says little of the defect, since one of its two states is then far from the lowest at its charge. A carrier in a wide orbital is counted from its band edge there, and moves with it from r²SCAN to HSE06. The energy of so spread an electron depends on the cell. At its one k-point, the perfect crystal's lowest empty level lies 0.29 eV above the conduction-band bottom.", "Whether a charge more negative than +1 is stable isn't known, since that turns on an energy that this method can't give.", "These numbers aren't settled, and are only for information. With the Fermi level at the valence-band top, the formation energy came out at 1.32 eV or less at a charge of +1, 1.39 eV or less at 0 and 4.74 eV at −1. A bound isn't a run's energy, but that of the next charge with a weakly bound carrier added.", "Each charge's spin was chosen at a k-point that splits degenerate levels, and in PBEsol unless another came close there, so a higher one may be the true one. Only its likeliest places were calculated, so a lower one may have been missed. At a charge of +2 it has pushed one Li so far that it may have taken that atom's site, and left that atom as the interstitial. The two may then cost less apart. Only the nearest neighbours are listed, so longer bonds may be left out.", "The remaining notes are on the crystal's structure and ground state.", "The ground state's bands, in r²SCAN, touch or overlap only slightly, and that functional can close a real gap."]}, "run_times": {"this_property": ["Our DFT code, r²SCAN single point, 2 runs (6 atoms): 6 s (100 k-points) and 9 s (320 k-points) on 4 vCPUs (Intel Xeon).", "Our DFT code, HSE06 single point (6 atoms, 144 k-points): 17 s on 16 vCPUs (AMD EPYC).", "Our DFT code, r²SCAN single point with band energies (6 atoms, 196 k-points, bands at 4 k-points): 7 s on 4 vCPUs (Intel Xeon).", "Our DFT code, r²SCAN DFPT permittivity and Born charges with their ground state, stopped by an error (6 atoms, 75 k-points): 41 s on 16 vCPUs (Intel Xeon).", "Our DFT code, HSE06 DFPT permittivity and Born charges with their ground state (6 atoms, 75 k-points): 8.2 min on 16 vCPUs (AMD EPYC).", "Our DFT code, r²SCAN DFPT Γ-point phonons with their ground state (6 atoms, 75 k-points): 5.8 min on 4 vCPUs (Intel Xeon).", "pydefect, finite-size charge corrections, 15 runs: 2 to 3 s each on 4 vCPUs, summing to 35 s.", "Its runs, timed or not, include those on the perfect crystal, and any on an element, but not those behind its hull of competing phases."]}}